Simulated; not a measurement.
{"formula": "Ca2AgSbS4", "space_group": "Fmm2", "property": "electric field gradients and quadrupole couplings", "method": {"name": "r²SCAN", "program": "dft", "known_error": "In our tests on 74 crystals, 83 quadrupole couplings of various elements lay typically 10% from the measured ones, and within 25% four times in five, though small ones can be far off."}, "notes": ["The gradients are for atoms at rest. Vzz is the tensor's principal value of largest size. A coupling is the size of eQVzz/h, for the isotope's tabulated quadrupole moment Q (Stone, IAEA, INDC(NDS)-0833, 2021). A site's number counts its element's sites in the structure's order.", "Spin–orbit coupling is left out, which can move the gradients at and beside Sb. In our tests it moved some heavy elements' by next to nothing, and Bi's in Bi₂Se₃ by over half.", "The remaining notes are on the crystal's structure and ground state.", "r²SCAN puts Cu's and Ag's filled d levels too high, so such a compound's gap is typically 0.6 to 1.1 eV too narrow, and can close."], "structure": {"cell": {"a": 7.994, "b": 11.362, "c": 8.059}, "sites": [["Ag", "4a", 0, 0, 0], ["Ca", "8b", 0.25, 0.25, 0.2162], ["Sb", "4a", 0, 0, 0.4883], ["S", "8c", 0, 0.2444, 0.4684], ["S", "8d", 0.2283, 0, 0.6943]], "relaxed_in": "r²SCAN", "starting_structure": "a calculated one from the Alexandria database"}, "values": {"sites": {"Ag": {"Vzz_1e21_V_per_m2": -4.07, "asymmetry": 0.01}, "Ca": {"Vzz_1e21_V_per_m2": 0.71, "asymmetry": 0.02, "isotope": "43Ca", "quadrupole_coupling_size_MHz": 0.699, "highest_NQR_line_MHz": 0.15}, "Sb": {"Vzz_1e21_V_per_m2": -18.2, "asymmetry": 0.6, "Vzz_axis": "along c", "isotope": "121Sb", "quadrupole_coupling_size_MHz": 239, "highest_NQR_line_MHz": 67.5}, "S1": {"Vzz_1e21_V_per_m2": 7.8, "asymmetry": 0.03, "isotope": "33S", "quadrupole_coupling_size_MHz": 13.1, "highest_NQR_line_MHz": 6.55}, "S2": {"Vzz_1e21_V_per_m2": 11.7, "asymmetry": 0.54, "isotope": "33S", "quadrupole_coupling_size_MHz": 19.6, "highest_NQR_line_MHz": 10.3}}}, "ground_state": {"method": "r²SCAN", "program": "dft", "energy_above_hull_meV_per_atom": 13, "magnetic_order": "none"}, "notes_on_the_results": {"notes": ["By Löwdin's projections, Sb's p orbital along the axis of Vzz holds 0.90 electrons, and the two across it 0.75 each on average. These counts move charge from anions to cations, so they compare only between sites with like neighbours, and to about 0.03 electron. In our tests an imbalance of under 0.2 electron followed the gradient poorly."]}, "run_times": {"this_property": ["r²SCAN single point with electric field gradients (8 atoms, 200 k-points): 17 s on 4 vCPUs (AMD EPYC).", "r²SCAN single point (8 atoms, 200 k-points): 21 s on 4 vCPUs (AMD EPYC).", "Together these used 2.5 vCPU-minutes."]}}